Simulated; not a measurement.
{"property": "migration barrier of a dopant or an impurity", "host": "SiC", "host_structure": "4H", "guest": "Ar", "defect": "interstitial Ar", "charge": 0, "unpaired_electrons": 0, "choice_of_charge": "Only this charge was tried. It needn't be the stable one at a given Fermi level.", "definition": "The highest point of the lowest path that was found on which the guest can travel without end in at least one direction, counted from the defect's lowest form (a form is a relaxed local minimum), at a fixed charge and spin. As for diffusion in equilibrium, the path needn't pass through that form, though a guest that starts there has to get out of it first. The guest may take a host atom's site while that atom stays beside it (within 3.3 Å for the lowest form, unless the path has a lower one, and about 4.7 Å on the way, or 0.3 Å more in the larger cell). It leaves out the energy to form the defect, and any trapping at others.", "method": "Plane-wave PAW DFT in our DFT code, on the host's r²SCAN lattice, with the supercell fixed and all atoms free. Forms were relaxed from many starts and joined by climbing-image elastic bands, in r²SCAN at 420 eV, in 96 sites with one mean-value k-point. The search then went on from its low forms and hops in 400 sites with one mean-value k-point. In all it took 83 relaxations and 89 bands in r²SCAN. r²SCAN's barrier is from single points on the deciding structures, at 520 eV with 2×2×2 k-points. HSE06's adds to each of those the change from r²SCAN to HSE06 in the 96-site cell, where both relaxed the forms and the bands. HSE06 had no search of its own. The barrier has no spin polarisation. Single points at 420 eV, with the searches' k-points, then tested the lowest form and the highest saddle against r²SCAN's triplet and, if that lay under 2.5 eV above, against a start with opposite spins. Warnings about magnetism can come from those. There is no zero-point, thermal, spin–orbit or added dispersion term.", "known_errors": "Against measured barriers of interstitials, r²SCAN missed 13 in covalent semiconductors, mostly silicon, by 0.11 eV on average (at worst 0.75 too low); 5 of H, Li and He in TiO₂, SnO₂ and In₂O₃ by 0.42 eV on average (at worst 1.15 too low); and 10 loosely measured ones, most in nitrides, by 0.43 eV on average (at worst 1.15 too low). HSE06 did about as well. None was of a halogen or in HfO₂, ZrO₂ or Al₂O₃, and a measured barrier can include trapping or be along a harder direction. The search can miss a lower form or path. A second one, with other random starts and twice the effort, moved 3 of 97 barriers by over 0.1 eV. VASP, on the same structures, came within 0.02 eV of 18 r²SCAN barriers of closed-shell defects in hosts with a gap, on average, and 0.11 at worst.", "doubts": ["Some of these results are doubtful; see the notes after them."], "migration_barrier_eV": {"r2SCAN": 2.15, "HSE06": 2.13}, "r2SCAN_barrier_is_for_travel": "within the (0 0 1) plane", "directions": {"about": "These are r²SCAN's as relaxed, and those by extent count from form A. Directions and planes are in the conventional cell, and stand for their equivalents, which together may span more dimensions than one path does. All but the lowest had a lighter search, and so are upper bounds.", "r2SCAN_barriers_by_extent_of_travel_eV": {"within the (0 0 1) plane": 2.15, "in all three dimensions": 3.19}}, "path": {"about": "Structures and energies here are r²SCAN's as relaxed, before the final single points, and energies count from form A. A letter stands for all of a form's copies by symmetry, and a hop may be taken either way. Up to five of the lowest forms are listed, with those on the path. Other atoms than those named may lie well off their sites.", "forms": {"A": {"r2SCAN_energy_eV": 0.0, "is": "Ar 0.9 Å from a site of Si, with a displaced Si atom 2.0 Å from it. Nearest to the guest are 1 Si at 2.02 Å and 1 C at 2.14 Å."}, "B": {"r2SCAN_energy_eV": 1.08, "is": "Ar between the sites. Nearest to the guest are 3 Si at 2.13 to 2.14 Å, 6 C at 2.24 to 2.43 Å and at least 3 Si at 2.54 Å."}, "C": {"r2SCAN_energy_eV": 1.36, "is": "Ar 0.9 Å from a site of C, with a displaced C atom 2.1 Å from it. Nearest to the guest are 1 Si at 1.97 Å and 1 C at 2.08 Å."}, "D": {"r2SCAN_energy_eV": 1.62, "is": "Ar 0.9 Å from a site of Si, with a displaced Si atom 2.0 Å from it. Nearest to the guest are 1 C at 1.90 Å and 1 Si at 2.05 Å."}, "E": {"r2SCAN_energy_eV": 1.8, "is": "Ar between the sites, with a displaced Si atom 2.1 Å from it. Nearest to the guest are 1 C at 1.80 Å and 1 Si at 2.15 Å."}}, "hops": [{"hop": 1, "between": ["B", "D"], "largest_moves": "Ar by 1.8 Å and Si by 1.1 Å", "r2SCAN_energies_along_it_eV": [1.08, 1.71, 2.15, 1.99, 1.68, 1.62], "is_the_highest": true}], "a_sequence_of_hops_that_repeats": [1, 1], "at_the_highest_saddle": "Nearest to the guest are 1 Si at 2.02 Å, 1 C at 2.17 Å, 4 Si at 2.36 to 2.48 Å and 4 C at 2.40 to 2.41 Å.", "r2SCAN_top_of_the_lowest_path_found_that_passes_through_A_as_relaxed_eV": 3.03}, "r2SCAN_as_relaxed_by_sites_in_the_supercell_eV": {"96": 2.43, "400": 2.15, "96, for the larger cell's form and saddle": 2.43}, "structures": {"about": "The cells are the host's r²SCAN ones. The atoms are those within 4.5 Å of the guest, in Å from it, as r²SCAN relaxed them. The saddle needn't lie beside the lowest form.", "space_group": "P6_3mc (186)", "conventional_cell_ang": [[3.078, 0.0, 0.0], [-1.539, 2.665, 0.0], [0.0, 0.0, 10.077]], "supercell_ang": [[15.388, 0.0, 0.0], [-7.694, 13.326, 0.0], [0.0, 0.0, 20.153]], "lowest_form": ["Ar 0.00 0.00 0.00", "Si 0.00 0.00 -2.02", "C 0.00 0.00 2.14", "C 1.62 -0.93 -1.75", "C -1.62 -0.93 -1.75", "C 0.00 1.87 -1.75", "Si 1.59 0.92 1.87", "Si 0.00 -1.84 1.87", "Si -1.59 0.92 1.87", "C 1.52 2.62 0.99", "C 3.03 0.00 0.99", "C 1.51 -2.63 0.99", "C -1.52 2.62 0.99", "C -1.52 -2.63 0.99", "C -3.03 0.00 0.99", "Si 3.06 0.00 -0.93", "Si 1.53 2.65 -0.93", "Si 1.53 -2.65 -0.93", "Si -1.53 2.65 -0.93", "Si -1.53 -2.65 -0.93", "Si -3.06 0.00 -0.93", "C 3.07 1.77 -1.55", "C 0.00 -3.55 -1.55", "C -3.08 1.77 -1.55", "Si 0.00 3.54 1.64", "Si 3.06 -1.77 1.64", "Si -3.07 -1.77 1.64", "C 0.00 0.00 -4.02", "Si 0.00 0.00 4.03", "Si 1.68 -0.97 -3.58", "Si 0.00 1.94 -3.58", "Si -1.68 -0.97 -3.58", "C 1.68 0.97 3.72", "C -1.68 0.97 3.72", "C 0.00 -1.94 3.72"], "highest_saddle": ["Ar 0.00 0.00 0.00", "Si 1.10 0.63 -1.57", "C 1.15 0.67 1.71", "Si -0.49 -2.13 -0.90", "Si -2.09 0.65 -0.90", "C 1.11 -1.27 -1.71", "C -0.55 1.60 -1.71", "C -0.46 -2.10 1.09", "C -2.05 0.66 1.09", "Si 1.12 -1.17 1.88", "Si -0.45 1.56 1.88", "C -2.04 -1.18 -1.51", "Si -2.02 -1.17 1.69", "C 2.65 1.53 -1.53", "Si 2.60 -2.05 -0.87", "Si -0.48 3.28 -0.87", "C 2.59 -2.03 1.06", "C -0.46 3.26 1.06", "Si 2.65 1.53 1.81", "Si 1.07 -1.24 -3.53", "Si -0.54 1.55 -3.53", "C 1.08 -1.21 3.72", "C -0.51 1.54 3.72", "C -0.49 -0.28 -4.05", "Si -2.03 -1.17 -3.39", "C -0.48 -3.88 -1.50", "C -3.60 1.52 -1.50", "Si -3.57 -2.06 -0.85", "C -3.56 -2.05 1.05", "Si -0.48 -3.85 1.71", "Si -3.58 1.51 1.71", "Si 4.14 0.61 -0.82", "Si 2.60 3.29 -0.82", "C -2.01 -1.16 3.58", "Si -0.47 -0.27 4.26", "C 4.15 0.63 1.07", "C 2.62 3.28 1.07"]}, "notes_on_the_results": {"doubts": ["At the highest saddle the closed shell isn't the lowest electronic state. With opposite spins free to part, and no net moment, a single point is lower in HSE06, at its own highest saddle in the smaller cell, by 0.14 eV. The barrier as calculated is the closed shell's, and so may be too high."]}, "warnings_in_any_run_including_those_set_aside": {"cutoff_below_recommended": "The cutoff of 420 eV is below the recommended 510 eV.", "neb_end_point": "The last end point has a residual force of 0.0717 eV/Å, so the barrier from this end point is underestimated.", "barrier_in_doubt": "The path is highest at an end point, so it has no barrier, to the accuracy of force_tolerance.", "lost_moment": "An atom or the cell lost its initial magnetic moment.", "gap_may_close": "At the last end point: The band gap may be spurious or overestimated because this calculation uses exact exchange with too few k-points."}, "run_times": ["a first look at one charge, with several r²SCAN relaxations side by side, in our DFT code (97 atoms): 117 s on 16 vCPUs (AMD EPYC).", "a stretch of the search, which is many r²SCAN relaxations and elastic bands, in our DFT code, 5 runs (97 to 401 atoms): 2,258 to 8,738 s each on 16 vCPUs (AMD EPYC).", "r²SCAN single point, in our DFT code, 2 runs (97 atoms): 11 to 15 s each on 16 vCPUs (AMD EPYC).", "r²SCAN single point, at the higher cutoff and on the finer mesh, in our DFT code, 2 runs (401 atoms): 305 to 308 s each on 16 vCPUs (AMD EPYC).", "relaxations in r²SCAN and then in HSE06, in our DFT code (97 atoms): 75 s on 16 vCPUs (AMD EPYC).", "elastic bands in r²SCAN and then in HSE06, with their ends' relaxations, in our DFT code (97 atoms): 588 s on 16 vCPUs (AMD EPYC).", "HSE06 single point, in our DFT code (97 atoms): 56 s on 16 vCPUs (AMD EPYC).", "r²SCAN single points that test a closed shell against spin-polarised states, in our DFT code (401 atoms): 677 s on 16 vCPUs (AMD EPYC).", "r²SCAN and HSE06 single points that test a closed shell against spin-polarised states, in our DFT code, 2 runs (97 atoms): 288 to 332 s each on 16 vCPUs (AMD EPYC)."]}